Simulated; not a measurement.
{"formula": "PuMoF6", "space_group": "C2/m", "property": "magnetic ordering temperature, exchange couplings and magnons", "method": {"name": "r²SCAN+U (U = 1 eV on Pu and 2.7 eV on Mo) fit to collinear orders' energies, with a classical Monte Carlo", "program": "The DFT code and UppASD 6.0.2", "known_error": "On oxides and fluorides with a U it was mostly too low, and came within a quarter of the measured ordering temperature for 7 of 9 in our first test but only 1 of 11 in a second, where it gave 0.1 to 2 times the measured one, and it was far too high for a ferromagnetic iodide."}, "notes": ["The couplings are from the energies of collinear orders, with the relaxed crystal held. 15 runs were made, in cells of up to 32 atoms. The k-meshes have 24 to 100 points.", "The Curie–Weiss temperature is much rougher than an ordering temperature, and can have the wrong sign where couplings compete.", "With a U the couplings and magnons may still be too strong. Classical spins order too low, which can hide that in the temperature.", "The remaining notes are on the crystal's structure and ground state.", "The gap in r²SCAN+U may be too narrow, but a U on Mo or W can also open a gap in a crystal that is really a metal.", "r²SCAN+U can choose the wrong magnetic order, or give one to a crystal that really has none."], "caution": "Some of these results are doubtful; see the notes after them.", "structure": {"cell": {"a": 6.647, "b": 6.211, "c": 5.71, "beta": 109.08}, "sites": [["Pu", "2a", 0, 0, 0], ["Mo", "2d", 0, 0.5, 0.5], ["F", "4i", 0.1809, 0, 0.4376], ["F", "8j", 0.1073, 0.2949, 0.8032]], "relaxed_in": "r²SCAN+U (U = 1 eV on Pu and 2.7 eV on Mo)", "starting_structure": "a calculated one from the Alexandria database"}, "values": {"curie_temperature_K": null}, "ground_state": {"method": "r²SCAN+U", "program": "dft", "energy_above_hull_meV_per_atom": 95, "magnetic_order": "ferromagnetic"}, "notes_on_the_results": {"notes": ["Because of the f moments of Pu, none of the figures below is given as a value.", "They are fitted to E = −Σ J e·e over pairs of unit vectors, so a positive J favours parallel spins. There are 7 couplings, out to 5.7 Å, which take in those of longer bonds. Of the couplings, 2 are too small to tell from none, and taken as none. The fit misses the energies by 0.02 meV per spin, where those energies span 7.5 meV per spin. The spins are Pu 5.0 and Mo 3.0 μB, by the orders' net moments. Spin–orbit coupling is left out, and the functional describes the f moments of Pu badly, so what follows may be far from the truth.", "The chief couplings in meV, each with the first atom's number of such neighbours: Pu–Mo +2.06 (2 at 3.60 Å), +0.85 (4 at 4.22 Å); Pu–Pu +0.14 (4 at 4.55 Å); Mo–Mo +0.02 (4 at 4.55 Å), +0.05 (2 at 5.71 Å).", "All of one atom's couplings add up to: Pu +8.07, Mo +7.69 meV.", "In the model this order is stable against every small turn, so no spiral, canting or other order lies lower.", "In a classical Monte Carlo (UppASD) it orders at 21 K, against 30 K in mean field. The Curie–Weiss temperature is +27 K for these classical spins.", "Magnons, by UppASD's linear spin-wave theory without anisotropy: their band is 8.0 meV wide, and the stiffness D of ħω = Dq² is 9.2 meV Å², the geometric mean of three principal values that run from 5.3 to 16. That is an exchange stiffness A of 0.26 pJ/m.", "With the same couplings, quantum spins that all had one S would have mean-field and Curie–Weiss temperatures (S + 1)/S times as large as these classical ones. But the model's moments differ in size, and if the real spins do too, no such factor holds.", "The remaining notes are on the crystal's structure and ground state.", "Started from a learned potential's guess instead, DFT relaxes the crystal into another form, with space group P-1 and 16.48 Å³ per atom, which is 3 meV per atom lower.", "The ground state's moments on plutonium are the spins alone, without the orbital moments that spin–orbit coupling brings. The real moments on plutonium, and their order, may be quite different, or they may vanish."]}, "run_times": {"this_property": ["r²SCAN+U single point, 9 runs (spin-polarised): from 31 s (8 atoms, 100 k-points) to 78 s (16 atoms, 48 k-points) on 4 vCPUs (Intel Xeon), summing to 8.9 min.", "r²SCAN+U single point, 6 runs (spin-polarised): from 9 s (16 atoms, 60 k-points) to 64 s (32 atoms, 24 k-points) on 16 vCPUs, summing to 3.5 min.", "UppASD, classical Heisenberg Monte Carlo temperature scan with the model's ground state and spin waves (2 spins and 11 couplings per cell, supercells of some thousands of spins): 19 s on 16 vCPUs (AMD EPYC).", "Together these used 96 vCPU-minutes."]}}